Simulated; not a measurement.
{"formula": "AgCu2HS2O10", "space_group": "C2/m", "property": "spin–orbit splittings at the band edges", "method": {"name": "r²SCAN with spin–orbit coupling", "program": "dft", "known_error": "In our tests on 11 semiconductors with no atom heavier than tellurium, r²SCAN's split-off energies were typically 5% under the measured ones (in Carrier and Wei, arXiv:cond-mat/0403409), while its gaps are usually too narrow, and its spin splittings have had only one test against measurement (Sakano et al., arXiv:1205.3005)."}, "notes": ["The bands, and so the gap, were made self-consistent with spin–orbit coupling, with no atom moved.", "The crystal has an inversion, which with time reversal keeps every level twofold, so no band's spins are split.", "Coordinates of k are in the reciprocal axes of the conventional cell.", "The remaining notes are on the crystal's structure and ground state.", "r²SCAN binds monovalent Cu in oxides too weakly against divalent Cu and the metal, by about 0.1 eV for each Cu atom in our test against measurement. So it makes Cu₂O unstable against CuO and Cu, though the real one is stable."], "values": {"r²SCAN_gap_without_the_coupling_eV": 0.54, "r²SCAN_gap_with_the_coupling_eV": 0.51, "valence_top_at": "zone-boundary point k = (1, 0, −0.5)", "conduction_bottom_at": "near k = (0, 0.17, 0)", "valence_spin_splitting_meV": 0, "valence_spin_splitting_coefficient_α_eV_Å": 0, "conduction_spin_splitting_meV": 0, "conduction_spin_splitting_coefficient_α_eV_Å": 0}, "structure": {"cell": {"a": 8.576, "b": 5.928, "c": 7.974, "beta": 118.81}, "sites": [["Ag", "2a", 0, 0, 0], ["Cu", "4f", 0.25, 0.25, 0.5], ["H", "2c", 0, 0, 0.5], ["S", "4i", 0.4261, 0, 0.2118], ["O", "4i", 0.1553, 0, 0.5482], ["O", "4i", 0.3056, 0, 1.0083], ["O", "4i", 0.3344, 0, 0.3261], ["O", "8j", 0.0429, 0.2914, 0.2597]], "relaxed_in": "r²SCAN", "starting_structure": "a calculated one from the Materials Project"}, "ground_state": {"method": "r²SCAN", "program": "dft", "energy_above_hull_meV_per_atom": 72, "magnetic_order": "none"}, "notes_on_the_results": {"notes": ["Without the coupling, neither edge is a threefold level that lies clear of the other bands, so no split-off energy is given.", "The remaining notes are on the crystal's structure and ground state.", "At its size, the gap in r²SCAN is typically 20 to 40% too narrow, by our tests, and can be under half the real one."]}, "run_times": {"this_property": ["r²SCAN+SOC single point with band energies (16 atoms, 100 k-points, with a search for the band edges over many further k-points): 31 s on 16 vCPUs (Intel Xeon)."]}}